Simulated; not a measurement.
{"formula": "Ra2UTiO6", "space_group": "I4/mmm", "property": "effective masses", "method": {"name": "r²SCAN+U without spin–orbit coupling or phonons, as the bare bands' conductivity masses, averaged over each edge's carriers at 300 K", "program": "The DFT code and BoltzTraP2 26.3.1"}, "notes": ["A carrier's mass is the harmonic mean over directions.", "The distance to the next band is the least at one k-point, among the states within 0.1 eV of the edge.", "The masses are averaged over magnetic domains.", "The moments are held in their order, which a real crystal may have lost at 300 K. Another order, even of nearly the same energy, can halve or double a heavy mass.", "Values are capped at 50 mₑ. A heavier mass is only rough, and the interpolation's noise can make it far too light.", "These masses can depend strongly on the U, and with the same U two codes differed by a quarter in one of our tests. Real carriers in such a crystal may hop as small polarons, which are left out.", "In reality an actinide's 5f bands are much changed by spin–orbit coupling and by correlation, which are left out, so the figures for any edge that is made of them are only a rough guide.", "The remaining notes are on the crystal's structure and ground state.", "Nearly all the compounds of Ra from which the hull is built are copies of like elements' compounds, so a missing competing phase is likelier than usual.", "The ground state's moments on uranium are the spins alone, without the orbital moments that spin–orbit coupling brings. The real moments on uranium, and their order, may be quite different, or they may vanish.", "An order of f orbitals can distort a crystal far more here than it really does.", "In our tests on oxides, the gap in r²SCAN with a U missed measured ones by 0.5 eV on average, and was about as often too wide as too narrow.", "With spin–orbit coupling a gap in r²SCAN+U is usually too narrow, so it needn't be nearer the real one than the gap without.", "r²SCAN+U can choose the wrong magnetic order, or give one to a crystal that really has none."], "caution": "Some of these results are doubtful; see the notes after them.", "structure": {"cell": {"a": 6.063, "c": 8.434}, "sites": [["Ra", "4d", 0, 0.5, 0.25], ["U", "2a", 0, 0, 0], ["Ti", "2b", 0, 0, 0.5], ["O", "4e", 0, 0, 0.2624], ["O", "8h", 0.2498, 0.2498, 0]], "relaxed_in": "r²SCAN+U (U = 1 eV on uranium and 1.4 eV on Ti)", "starting_structure": "a guess, made by putting other elements into another crystal's structure, with its cell estimated from like compounds, by learned potentials and a fit to DFT's volumes"}, "values": {"electron_mass_mₑ": 2.7, "electron_masses_by_direction_mₑ": {"in the ab plane": 4.7, "along c": 1.5}, "electron_density_of_states_mass_mₑ": 7.2, "effective_density_of_conduction_states_at_300_K_per_cm3": 4.8e+20, "distance_to_the_next_conduction_band_of_its_spin_eV": 0.0, "hole_mass_mₑ": 45, "hole_masses_by_direction_mₑ": {"in the ab plane": 31, "along c": "over 50"}, "hole_density_of_states_mass_mₑ": 26, "effective_density_of_valence_states_at_300_K_per_cm3": 3.4e+21, "distance_to_the_next_valence_band_of_its_spin_eV": 1.19}, "ground_state": {"method": "r²SCAN+U", "program": "dft", "energy_above_hull_meV_per_atom": 0, "magnetic_order": "antiferromagnetic"}, "notes_on_the_results": {"notes": ["Holes: 31.3 mₑ in the ab plane and 490 along c, with a harmonic mean of 45.5. Their density-of-states mass, with all bands and valleys, is 26.4 mₑ. At the edge's own wavevector, the next band of its spin lies 1.23 eV lower. Among the states within 0.1 eV of the edge, that vertical distance falls to about 1.19 eV.", "HSE06 puts a band edge in another valley, so the masses may differ from these.", "The magnetic cell is twice as large as the crystal's primitive cell. That folds the bands, so the next band can be the same one, brought from another wavevector.", "The remaining notes are on the crystal's structure and ground state.", "The crystal's relaxation began in space group Fm-3m with 10 atoms in the primitive cell, and didn't keep that symmetry."], "on_the_method": {"known_error": "We have no test on magnets or on bands as narrow as its holes', whose masses depend strongly on the functional and the U, and whose real carriers often hop as small polarons."}}, "run_times": {"this_property": ["r²SCAN+U single point with band energies, 6 runs (20 atoms, 108 k-points, spin-polarised): from 32 s (bands at 2 k-points) to 3.8 min (bands at 320 k-points) on 16 vCPUs, summing to 11 min.", "BoltzTraP2, band interpolation and Boltzmann transport (20 atoms, 18 bands, 515 irreducible k-points): 6 s on 4 vCPUs (AMD EPYC).", "Together these used 3.0 vCPU-hours."]}}